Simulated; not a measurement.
{"formula": "UNTe", "space_group": "P4/nmm", "property": "orbital make-up of the electronic states", "method": {"name": "r²SCAN, with Löwdin's projections of the states", "program": "our DFT code", "known_error": "In our tests on 61 crystals, our DFT code and VASP agreed within 0.05 eV on a centre and 1 point on a share nine times in ten, but another choice of orbitals often changes a share by 10 to 60% of itself, and typically moves a centre by 0.1 eV, or by 0.3 for an early metal's d and 0.7 for a metal's p."}, "notes": ["Our DFT code projects the states on free atoms' orbitals, made orthogonal by Löwdin's method, and our own script averages over energy, so counts and shares are approximate.", "A shell's centre is the mean energy of the middle 80% of its filled states, over all its element's atoms, and its marks are the means around their 10% and 90% points. Its count includes its share of the bonds, so a formally empty shell has one too.", "What a shell has below the lowest energy that is counted, as in the 2s bands of N, O and F, is left out, so its count can be short.", "Energies are from the Fermi level, and states are counted down to −12 eV, or −17 for Te 5s. A shell may have gaps between its marks, so its centre is a mean and needn't be a level. Weight in a distant band can pull a mark far out, and the centre too.", "In reality the 5f states of U are much changed by spin–orbit coupling and by correlation, which are left out, so their figures are only a rough guide.", "Densities of states are of both spins, and are converged to about 5%, except beside narrow peaks and in dips. Those at the Fermi level are averaged over about 0.1 eV, so beside a steep edge they take in its tail.", "The rest of the states lies in shells that aren't named, such as most elements' outer s, or in no orbital, as between the atoms. Most metals' empty p shells aren't projected on, so their neighbours' counts and shares take in part of that weight.", "The d shell of U is wide enough to take in part of the neighbours' states, so its weight in the filled states and at the Fermi level can be too high.", "These states are calculated without spin–orbit coupling, which would split Te 5p.", "The remaining notes are on the crystal's structure and ground state.", "A partly filled 5f shell has several states in r²SCAN, and a calculation can end in one that is up to 0.1 eV per atom above the lowest, with another gap and another ranking of the magnetic orders. In our tests, r²SCAN's volumes for metals with moments on uranium ran from 4% too small to 7% too large. In our tests against measurement, r²SCAN bound U₂N₃ too strongly, by 0.12 to 0.15 eV per atom, though it had UN's formation energy right.", "DFT can miss strong correlation in the 5f bands of uranium, so the real states at the Fermi level may be quite different.", "r²SCAN can give a metal moments that are too large, or that the real one lacks, and can choose the wrong order."], "caution": "The crystal's structure or ground state is in some doubt; see the notes after the results.", "structure": {"origin_choice": 2, "cell": {"a": 3.867, "c": 8.783}, "sites": [["U", "2c", 0.25, 0.25, 0.1329], ["N", "2a", 0.75, 0.25, 0], ["Te", "2c", 0.25, 0.25, 0.6691]], "relaxed_in": "r²SCAN", "starting_structure": "a measured one from the Crystallography Open Database"}, "values": {"filled_shells": {"U 6d": {"electrons_per_atom": 2.1, "centre_eV": -4.04, "lower_mark_eV": -8.1, "upper_mark_eV": -1.5}, "U 5f": {"electrons_per_atom": 2.8, "centre_eV": -1.44, "lower_mark_eV": -3.9, "upper_mark_eV": -0.2}, "N 2p": {"electrons_per_atom": 3.6, "centre_eV": -3.93, "lower_mark_eV": -5.1, "upper_mark_eV": -2.3}, "Te 5s": {"electrons_per_atom": 1.7, "centre_eV": -10.61, "lower_mark_eV": -11.1, "upper_mark_eV": -8.2}, "Te 5p": {"electrons_per_atom": 4.1, "centre_eV": -2.05, "lower_mark_eV": -3.9, "upper_mark_eV": -0.9}}, "states_at_the_fermi_level_per_eV_per_atom": 0.55, "mean_states_per_eV_per_atom_in_ranges_from_the_fermi_level": {"−1.5 to 0 eV": 0.81, "−0.3 to 0 eV": 0.83, "0 to 0.3 eV": 0.55, "0 to 1.5 eV": 1.6}, "shares_at_the_fermi_level_percent": {"U 5f": 80, "Te 5p": 12, "U 6d": 5, "N 2p": 1, "the rest": 1}, "states_at_the_fermi_level_per_eV_per_atom_of_its_element": {"U 6d": 0.09, "U 5f": 1.32, "N 2p": 0.018, "Te 5s": 0.005, "Te 5p": 0.19}}, "ground_state": {"method": "r²SCAN", "program": "our DFT code", "energy_above_hull_meV_per_atom": 0, "magnetic_order": "ferromagnetic", "kind_of_order_is_decided_in_this_method": false}, "notes_on_the_results": {"notes": ["Within 1.5 eV of the Fermi level the density of states, per eV and atom and averaged over about 0.1 eV, is highest (3.13) at +1.15 eV. Within 1.5 eV of the Fermi level it is lowest (0.26) at −0.55 eV.", "The remaining notes are on the crystal's structure and ground state.", "Its volume ends 14% larger and its cell's c ends 17% longer than in the measured structure from which it began, which is beyond the usual error.", "The ground state's moments on uranium are the spins alone, without the orbital moments that spin–orbit coupling brings. The real moments on uranium, and their order, may be quite different, and in many such metals they vanish.", "The magnetic order is undecided, since the lowest states are too close to rank with confidence.", "A distortion to a lower symmetry strains the crystal by up to 0.5%, which is averaged out in the structure that is given.", "Spin–orbit coupling takes the ground state's density of states at the Fermi level from 0.55 to 0.68 per eV per atom."]}, "run_times": {"this_property": ["Our DFT code, r²SCAN single point with density of states (6 atoms, 324 k-points, 2,312-point k-mesh for the density of states, spin-polarised): 33 s on 16 vCPUs (AMD EPYC)."]}}